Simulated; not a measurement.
{"formula": "Mg2Ag6Zn", "space_group": "P4_2/mnm", "property": "electric field gradients and quadrupole couplings", "method": {"name": "r²SCAN", "program": "dft", "known_error": "In our tests on 74 crystals, 83 quadrupole couplings of various elements lay typically 10% from the measured ones, and within 25% four times in five, though small ones can be far off."}, "notes": ["The gradients are for atoms at rest. Vzz is the tensor's principal value of largest size. A coupling is the size of eQVzz/h, for the isotope's tabulated quadrupole moment Q (Stone, IAEA, INDC(NDS)-0833, 2021). A site's number counts its element's sites in the structure's order."], "caution": "Some of these results are doubtful; see the notes after them.", "values": {"sites": {"Mg": {"Vzz_1e21_V_per_m2": -0.1, "asymmetry": 0.78, "isotope": "25Mg", "quadrupole_coupling_size_MHz": 0.476, "highest_NQR_line_MHz": 0.131}, "Ag1": {"Vzz_1e21_V_per_m2": 1.47, "asymmetry": 0.53}, "Ag2": {"Vzz_1e21_V_per_m2": 2.35, "asymmetry": 0.63}, "Zn": {"Vzz_1e21_V_per_m2": 1.56, "asymmetry": 0.14, "Vzz_axis": "at right angles to c", "isotope": "67Zn", "quadrupole_coupling_size_MHz": 4.6, "highest_NQR_line_MHz": 1.38}}}, "structure": {"cell": {"a": 8.62, "c": 4.127}, "sites": [["Mg", "4f", 0.3179, 0.3179, 0], ["Ag", "4g", 0.3528, 0.6472, 0], ["Ag", "8i", 0.0115, 0.6695, 0], ["Zn", "2a", 0, 0, 0]], "relaxed_in": "r²SCAN", "starting_structure": "a calculated one from the Alexandria database"}, "ground_state": {"method": "r²SCAN", "program": "dft", "energy_above_hull_meV_per_atom": 5, "magnetic_order": "none"}, "notes_on_the_results": {"notes": ["At Zn, a coarser mesh of k-points changes the gradient by 10%.", "Among the atoms of Zn, Vzz lies along 2 different directions.", "At Mg, Ag1 and Ag2, a coarser mesh of k-points may change the gradient by up to a quarter, or by 0.04 × 10²¹ V/m² where it is small."]}, "run_times": {"this_property": ["r²SCAN single point with electric field gradients, 2 runs (18 atoms): 17 s (300 k-points) and 35 s (648 k-points) on 16 vCPUs (Intel Xeon)."]}}